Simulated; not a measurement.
{"formula": "SrWO4", "space_group": "I4_1/a", "property": "Seebeck coefficient against doping and temperature", "of": {"carriers": "holes"}, "method": {"name": "Boltzmann equation at a constant relaxation time, on r²SCAN's bands with spin–orbit coupling", "program": "The DFT code and BoltzTraP2 26.3.1", "known_error": "In our only tests with gaps over 1 eV in r²SCAN, on three oxides and TiCoSb, whose gaps reach 2.2 eV, it fell short of all 14 measured coefficients, typically by a third."}, "notes": ["BoltzTraP2 interpolated the bands from 68 k-points that symmetry leaves distinct, and misses further points near the edges by about 2 meV.", "Each mass is that of one parabolic band with as many holes and the same conductivity or Seebeck coefficient.", "The values without an axis are for grains of all orientations side by side.", "While one sign of carrier conducts, the coefficient depends on how the relaxation time changes with energy, and not on its length. The second set of values has scattering in proportion to the density of states, which in doped crystals missed measurements by more, nearly always falling short, and sometimes had the wrong sign.", "Doping only moves the Fermi level in the static crystal's bands, which is crude at 10²¹ per cm³. Phonon drag and polarons are left out, and whether the crystal can be so doped or so heated isn't calculated.", "The remaining notes are on the crystal's structure and ground state.", "In a wide-gap oxide of Ti, V, Nb, Ta, Mo or W, the gap in r²SCAN is typically 0 to 15% below the measured edge of absorption, by our tests."], "caution": "Some of these results are doubtful; see the notes after them.", "values": {"net_doping_per_cm3": [1e+18, 1e+19, 1e+20, 1e+21], "seebeck_coefficient_microvolt_per_K": {"300 K": [695, 498, 308, 156], "600 K": [810, 612, 415, 224], "900 K": [856, 658, 460, 264]}, "seebeck_coefficient_with_scattering_by_density_of_states_microvolt_per_K": {"300 K": [584, 387, 197, 58], "600 K": [715, 516, 320, 142], "900 K": [785, 587, 389, 199]}, "seebeck_coefficient_by_axis_microvolt_per_K": {"a": {"300 K": [699, 502, 312, 160], "600 K": [811, 613, 416, 224], "900 K": [852, 654, 455, 258]}, "c": {"300 K": [666, 468, 276, 113], "600 K": [800, 603, 406, 226], "900 K": [897, 699, 502, 314]}}, "conductivity_over_relaxation_time_1e18_per_ohm_m_s": {"300 K": [0.0072, 0.072, 0.7, 5.9], "600 K": [0.0049, 0.049, 0.48, 4.5], "900 K": [0.0036, 0.036, 0.36, 3.4]}, "conductivity_over_relaxation_time_by_axis_1e18_per_ohm_m_s": {"a": {"300 K": [0.0096, 0.096, 0.93, 8.0], "600 K": [0.0066, 0.066, 0.66, 6.1], "900 K": [0.0049, 0.049, 0.48, 4.6]}, "c": {"300 K": [0.0025, 0.025, 0.24, 1.7], "600 K": [0.0014, 0.014, 0.13, 1.2], "900 K": [0.0011, 0.011, 0.11, 1.0]}}, "fermi_level_below_the_valence_band_top_eV": {"300 K": [-0.14, -0.08, -0.01, 0.06], "600 K": [-0.36, -0.24, -0.12, 0.01], "900 K": [-0.6, -0.42, -0.24, -0.06]}, "conductivity_mass_in_electron_masses": {"300 K": [3.9, 3.9, 4.0, 4.8], "600 K": [5.8, 5.8, 5.8, 6.3], "900 K": [7.8, 7.8, 7.8, 8.3]}, "seebeck_mass_in_electron_masses": {"300 K": [4.8, 4.8, 5.0, 6.4], "600 K": [5.8, 5.8, 5.8, 5.9], "900 K": [5.5, 5.5, 5.5, 5.5]}, "highest_power_factor_over_relaxation_time_1e10_W_per_m_K2_s": {"300 K": 14, "600 K": 22, "900 K": 24}, "doping_at_that_power_factor_per_cm3": {"300 K": 1e+21, "600 K": 1e+21, "900 K": 1e+21}, "seebeck_coefficient_at_that_power_factor_microvolt_per_K": {"300 K": 156, "600 K": 224, "900 K": 264}, "gap_of_these_bands_eV": 4.92}, "structure": {"origin_choice": 2, "cell": {"a": 5.431, "c": 11.936}, "sites": [["Sr", "4a", 0, 0.25, 0.125], ["W", "4b", 0, 0.25, 0.625], ["O", "16f", 0.1411, 0.015, 0.7076]], "relaxed_in": "r²SCAN", "starting_structure": "a calculated one from the Materials Project"}, "ground_state": {"method": "r²SCAN", "program": "dft", "energy_above_hull_meV_per_atom": 0, "magnetic_order": "none"}, "notes_on_the_results": {"notes": ["The bands have a gap of 4.92 eV, against a gap of 4.97 eV without spin–orbit coupling.", "Within 0.3 eV of their top, the valence bands have maxima at Γ (one valley), at Γ (one valley, 0.06 eV lower), at a point near k = (0.18, 0.58, 0.01) (4 valleys, 0.22 eV lower) and at a point near k = (0, 0, 0.47) (2 valleys, 0.25 eV lower). Here k is in the reciprocal axes of the conventional cell. Valleys with a barrier of under 15 meV between them count as one.", "The highest power factor is sought among the dopings of 10¹⁷ to 10²¹ per cm³ that give the coefficient the carriers' own sign, and leave the Fermi level within 0.5 eV of the gap. At 300, 600 and 900 K it is still rising at one of those limits."]}, "run_times": {"this_property": ["r²SCAN+SOC single point with band energies, 2 runs (12 atoms, 75 k-points): 28 s (bands at 34 k-points) and 51 s (bands at 58 k-points) on 16 vCPUs (AMD EPYC).", "BoltzTraP2, band interpolation and Boltzmann transport (12 atoms, 13 bands, 68 irreducible k-points): 5 s on 4 vCPUs (Intel Xeon).", "BoltzTraP2, band interpolation and search for valleys (12 atoms, 13 bands, 68 irreducible k-points): 2 s on 4 vCPUs (Intel Xeon).", "Together these used 22 vCPU-minutes."]}}